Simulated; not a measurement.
{"formula": "CrSe2", "space_group": "P6_3/mmc", "property": "altermagnetism and spin splitting", "method": {"name": "r²SCAN+rVV10", "program": "dft", "known_error": "Its classing of a given order agreed with a second analysis for all 137 antiferromagnets in our tests, so it is as sure as the calculated order and structure."}, "notes": ["These values belong to the calculated collinear order, which may well not be the real one, and another order would have others.", "The remaining notes are on the crystal's structure and ground state.", "Without a U, the gap in r²SCAN+rVV10 of a compound with moments on an open d shell can be several times too narrow.", "r²SCAN+rVV10 can choose the wrong magnetic order, or give one to a crystal that really has none."], "caution": "The crystal's structure or ground state is in some doubt; see the notes after the results.", "values": {"is_altermagnet": false, "largest_spin_moment_within_a_sphere_μB": 2.17}, "structure": {"cell": {"a": 3.3, "c": 12.868}, "sites": [["Cr", "2c", "1/3", "2/3", 0.25], ["Se", "4f", "1/3", "2/3", 0.628]], "relaxed_in": "r²SCAN+rVV10", "starting_structure": "a guess, made by putting other elements into another crystal's structure, and relaxing or resizing it with learned potentials"}, "ground_state": {"method": "r²SCAN+rVV10", "program": "dft", "energy_above_hull_meV_per_atom": 150, "magnetic_order": "antiferromagnetic", "kind_of_order_is_decided_in_this_method": false}, "notes_on_the_results": {"notes": ["In the calculated order, spins are opposed in 2/3 of the Cr–Cr pairs at 3.30 Å. The real crystal's pattern can be another.", "It isn't an altermagnet, since a translation takes one spin's atoms to the other's, which makes the two spins' bands the same at every k-point. None of the orders that were searched is one.", "The remaining notes are on the crystal's structure and ground state.", "Another structure of this formula, one from the Materials Project in space group P-3m1, lies 107 meV per atom below the crystal.", "The magnetic order is undecided, since the states that were compared may fill their orbitals differently.", "In its magnetic order, a distortion strains the crystal by up to 0.8% and shifts atoms by up to 0.05 Å, which is averaged out in the structure that is given."]}}